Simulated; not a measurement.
{"formula": "Hg2In2ZrCl6", "space_group": "C2/m", "property": "one free layer's structure and bands, and the energy to peel it off the crystal", "method": {"name": "r²SCAN+rVV10, with HSE06 for the gap that is marked so", "program": "dft", "known_error": "In our tests its exfoliation energies lay within the wide scatter of measurements for three crystals and 35% under the one measurement for a fourth, the gaps of 11 monolayers were on average a fifth narrower than tunnelling spectra give on a substrate (which itself narrows them), and the ionisation energies of three dichalcogenides were within 0.15 eV of the usual values on a substrate, so that with the narrow gaps their affinities came out 0.4 to 0.6 eV too large, while wide-gap BN's ionisation energy was 1.5 eV too small. Those tests were all without HSE06."}, "notes": ["Energies are for each Å² that the layer has in the crystal.", "Here k is in the reciprocal vectors of the layer's cell.", "The layer's other figures leave out spin–orbit coupling.", "The layer was relaxed with about 14 Å of vacuum between its images, keeping its symmetry, and wasn't tested for distortions or unstable vibrations.", "The space group and the ground state are the bulk crystal's, as are the sizes of the errors in the later notes, though their warnings about the method hold for the layer too.", "The remaining notes are on the crystal's structure and ground state.", "The gap of a halide in r²SCAN+rVV10 is typically 25 to 35% too narrow, by our tests."], "caution": "Some of these results are doubtful; see the notes after them.", "values": {"exfoliation_energy_meV_per_Å2": null, "layer_band_gap_eV": null, "layer_spacing_in_the_crystal_Å": 7.81, "shortest_contact_between_layers_Å": 3.47}, "structure": {"free_layer": {"layer_group_in_its_standard_setting": "p112/m", "cell": {"a": 6.699, "b": 6.409, "gamma": 100.46}, "columns": ["element", "x", "y", "height_Å"], "atoms": [["Hg", 0.0, 0.0, -2.943], ["Hg", 0.0, 0.0, 2.943], ["In", 0.0, 0.5, -2.467], ["In", 0.0, 0.5, 2.467], ["Zr", 0.5, 0.5, 0.0], ["Cl", 0.406, 0.7325, -1.752], ["Cl", 0.594, 0.2675, -1.752], ["Cl", 0.1425, 0.2944, 0.0], ["Cl", 0.8575, 0.7056, 0.0], ["Cl", 0.406, 0.7325, 1.752], ["Cl", 0.594, 0.2675, 1.752]], "relaxed_in": "r²SCAN+rVV10"}, "bulk_crystal": {"cell": {"a": 6.536, "b": 15.617, "c": 6.69, "beta": 110.62}, "sites": [["Hg", "4g", 0, 0.3068, 0], ["In", "4h", 0, 0.3326, 0.5], ["Zr", "2c", 0, 0, 0.5], ["Cl", "4i", 0.4008, 0, 0.7033], ["Cl", "8j", 0.0487, 0.1126, 0.2639]], "relaxed_in": "r²SCAN+rVV10", "starting_structure": "a calculated one from the Alexandria database"}}, "ground_state": {"method": "r²SCAN+rVV10", "program": "dft", "energy_above_hull_meV_per_atom": 69, "magnetic_order": "none"}, "notes_on_the_results": {"notes": ["The state of the free layer is in doubt, since its cell was still changing at our limit on its steps. So the relaxed layer's figures are unreliable, and none is given as a value. Its structure is given as its runs left it.", "By an estimate from runs of rigid layers, the crystal would gain 1.7 meV/Å² by sliding its layers to another stacking.", "The layer's gap comes out indirect, with its valence top at k = (0.5, 0) and its conduction bottom at Γ, but by under 0.1 eV, too little for the method to settle.", "In HSE06, by the DFT code, at the same positions and without spin–orbit coupling, the layer's gap is 1.79 eV, indirect by 0.11 eV. The crystal's gap in HSE06 is 1.38 eV.", "In the DFT code's r²SCAN+rVV10, the layer's gap is 1.52 eV with spin–orbit coupling and 1.60 eV without.", "The shortest contact between the crystal's layers is Hg–Cl, which may be partly a chemical bond, unlike those in the van der Waals crystals of our tests."]}, "run_times": {"this_property": ["r²SCAN+rVV10 single point, 5 runs (11 atoms): from 13 s (9 k-points, cell with vacuum) to 25 s (16 k-points, cell with vacuum) on 4 vCPUs (Intel Xeon), summing to 92 s.", "r²SCAN+rVV10 single point, 32 runs (11 atoms, 4×4×4 k-mesh): 5 to 17 s each on 16 vCPUs, summing to 4.8 min.", "r²SCAN+rVV10 relaxation in a fixed cell, 12 runs (11 atoms, 16 k-points, cell with vacuum): from 9 s to 22 s (both of those: 6 steps) on 16 vCPUs (Intel Xeon), summing to 3.0 min.", "r²SCAN+rVV10 single point with band energies, 4 runs (11 atoms, cell with vacuum): from 12 s (16 k-points, bands at 16 k-points) to 20 s (12 k-points, bands at 41 k-points) on 16 vCPUs (Intel Xeon), summing to 65 s.", "HSE06 single point with band energies (11 atoms, 12 k-points, bands at 4 k-points, cell with vacuum): 21 s on 32 vCPUs (Intel Xeon).", "HSE06 single point with band energies (11 atoms, 60 k-points, bands at 1 k-point): 43 s on 16 vCPUs (Intel Xeon).", "r²SCAN+rVV10+SOC single point with band energies (11 atoms, 9 k-points, bands at 11 k-points, cell with vacuum): 19 s on 16 vCPUs (Intel Xeon).", "Together these used 2.9 vCPU-hours."]}}